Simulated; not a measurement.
{"formula": "Tl2Pu2TeSe6", "space_group": "C2/m", "property": "Bader charges", "method": {"name": "r²SCAN+rVV10, with Bader's analysis of the density", "program": "our DFT code", "known_error": "In our tests on over 100 crystals, our DFT code's and VASP's mean charges of an element differed by 0.01 e in the median, and by about 0.3 e at most, in perchlorates, where our DFT code's match a calculation with all the electrons."}, "notes": ["A Bader charge is not an oxidation state: in a salt it's usually smaller, and in an alloy it also counts how the atoms share the space.", "Our own script averages the atoms' charges, and gives any maximum of the density on a bond between two like atoms of a non-metal or metalloid to those atoms.", "The values leave out spin–orbit coupling.", "The remaining notes are on the crystal's structure and ground state.", "A partly filled 5f shell has several states in r²SCAN, and a calculation can end in one that is up to 0.1 eV per atom above the lowest, with another gap and another ranking of the magnetic orders.", "r²SCAN puts the filled 5f levels of plutonium too high and the empty ones too low, so the real gap may be much wider than r²SCAN's.", "The ground state's two gaps alone don't show whether spin–orbit coupling has inverted the bands.", "With spin–orbit coupling a gap in r²SCAN+rVV10 is usually too narrow, unless the bands are inverted, so it needn't be nearer the real one than the gap without.", "r²SCAN+rVV10 can choose the wrong magnetic order, or give one to a crystal that really has none."], "caution": "The crystal's structure or ground state is in some doubt; see the notes after the results.", "values": {"mean_charges_e": {"Tl": 0.57, "Pu": 1.72, "Te": 0.94, "Se": -0.92}, "mean_basin_volumes_Å3": {"Tl": 31.6, "Pu": 21.8, "Te": 22.4, "Se": 34.6}}, "structure": {"cell": {"a": 7.263, "b": 12.652, "c": 7.891, "beta": 108.99}, "sites": [["Tl", "4g", 0, 0.1734, 0], ["Pu", "4h", 0, 0.3328, 0.5], ["Te", "2c", 0, 0, 0.5], ["Se", "4i", 0.2487, 0, 0.2894], ["Se", "8j", 0.2359, 0.1591, 0.7093]], "relaxed_in": "r²SCAN+rVV10", "starting_structure": "a calculated one from the Alexandria database"}, "ground_state": {"method": "r²SCAN+rVV10", "program": "our DFT code", "energy_above_hull_meV_per_atom": 74, "magnetic_order": "ferromagnetic", "kind_of_order_is_decided_in_this_method": false}, "notes_on_the_results": {"notes": ["The remaining notes are on the crystal's structure and ground state.", "The ground state's moments on plutonium are the spins alone, without the orbital moments that spin–orbit coupling brings. The real moments on plutonium, and their order, may be quite different, or they may vanish.", "The magnetic order is undecided, since the lowest states are too close to rank with confidence.", "The magnetic order is in doubt, since the runs that ranked the orders may have filled the orbitals differently."]}, "run_times": {"this_property": ["Our DFT code, r²SCAN+rVV10 single point with Bader charges (11 atoms, 5×5×5 k-mesh, spin-polarised): 5.9 min on 16 vCPUs (Intel Xeon)."]}}